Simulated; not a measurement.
{"formula": "Zr7Co2Au2", "space_group": "Imm2", "property": "Bader charges", "method": {"name": "r²SCAN, with Bader's analysis of the density", "program": "our DFT code", "known_error": "In our tests on over 100 crystals, our DFT code's and VASP's mean charges of an element differed by 0.01 e in the median, and by about 0.3 e at most, in perchlorates, where our DFT code's match a calculation with all the electrons."}, "notes": ["Sites are numbered by element in the order of the structure's list, and are given only where an element's atoms differ by 0.05 e or more.", "A Bader charge is not an oxidation state: in a salt it's usually smaller, and in an alloy it also counts how the atoms share the space.", "Our own script averages the atoms' charges, and gives any maximum of the density on a bond between two like atoms of a non-metal or metalloid to those atoms.", "Electrons between the atoms, as in an electride, count as an atom's unless the density has a maximum there.", "The values leave out spin–orbit coupling.", "The remaining notes are on the crystal's structure and ground state.", "r²SCAN puts the magnetic metals Cr, Fe and Co too low in energy beside many of their compounds, so one that has been made can seem unstable, most of all where that element is among its competing phases."], "values": {"mean_charges_e": {"Zr": 1.15, "Co": -2.15, "Au": -1.88}, "charges_of_unlike_sites_e": {"Zr1": 0.86, "Zr2": 1.34, "Zr3": 1.03, "Zr4": 1.23, "Au1": -1.84, "Au2": -1.93}, "mean_basin_volumes_Å3": {"Zr": 17.2, "Co": 22.0, "Au": 28.4}}, "structure": {"cell": {"a": 3.335, "b": 14.351, "c": 9.238}, "sites": [["Zr", "2a", 0, 0, 0], ["Zr", "4d", 0, 0.1285, 0.4224], ["Zr", "4d", 0, 0.3149, 0.6285], ["Zr", "4d", 0, 0.3564, 0.2756], ["Co", "4d", 0, 0.2352, 0.9387], ["Au", "2a", 0, 0, 0.6614], ["Au", "2b", 0, 0.5, 0.7601]], "relaxed_in": "r²SCAN", "starting_structure": "a calculated one from the Alexandria database"}, "ground_state": {"method": "r²SCAN", "program": "our DFT code", "energy_above_hull_meV_per_atom": 83, "magnetic_order": "none"}, "run_times": {"this_property": ["Our DFT code, r²SCAN single point with Bader charges (11 atoms, 432 k-points): 87 s on 4 vCPUs (AMD EPYC)."]}}